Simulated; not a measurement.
{"formula": "CaCr2Al10", "space_group": "P4/nmm", "property": "orbital make-up of the electronic states", "method": {"name": "r²SCAN, with Löwdin's projections of the states", "program": "our DFT code", "known_error": "In our tests on 61 crystals, our DFT code and VASP agreed within 0.05 eV on a centre and 1 point on a share nine times in ten, but another choice of orbitals often changes a share by 10 to 60% of itself, and typically moves a centre by 0.1 eV, or by 0.3 for an early metal's d and 0.7 for a metal's p."}, "notes": ["Our DFT code projects the states on free atoms' orbitals, made orthogonal by Löwdin's method, and our own script averages over energy, so counts and shares are approximate.", "A shell's centre is the mean energy of the middle 80% of its filled states, over all its element's atoms, and its marks are the means around their 10% and 90% points. Its count includes its share of the bonds, so a formally empty shell has one too.", "Energies are from the Fermi level, and states are counted down to −17 eV. A shell may have gaps between its marks, so its centre is a mean and needn't be a level. Weight in a distant band can pull a mark far out, and the centre too.", "Densities of states are of both spins, and are converged to about 5%, except beside narrow peaks and in dips. Those at the Fermi level are averaged over about 0.1 eV, so beside a steep edge they take in its tail.", "The rest of the states lies in shells that aren't named, such as most elements' outer s, or in no orbital, as between the atoms. Most metals' empty p shells aren't projected on, so their neighbours' counts and shares take in part of that weight.", "The empty d shell of Ca is projected on for the shares, and not for the counts.", "The d shell of Ca is wide enough to take in part of the neighbours' states, so its weight at the Fermi level can be too high.", "The remaining notes are on the crystal's structure and ground state.", "r²SCAN puts the magnetic metals Cr, Fe and Co too low in energy beside many of their compounds, so one that has been made can seem unstable, most of all where that element is among its competing phases.", "r²SCAN can give a metal moments that are too large, or that the real one lacks, and can choose the wrong order."], "structure": {"origin_choice": 2, "cell": {"a": 12.91, "c": 5.185}, "sites": [["Ca", "2a", 0.75, 0.25, 0], ["Ca", "2c", 0.25, 0.25, 0.4873], ["Cr", "8i", 0.25, 0.5091, 0.7501], ["Al", "8g", 0.0753, 0.9247, 0], ["Al", "8h", 0.136, 0.864, 0.5], ["Al", "8i", 0.25, 0.0085, 0.2523], ["Al", "8j", 0.0758, 0.0758, 0.5183], ["Al", "8j", 0.1397, 0.1397, 0.9748]], "relaxed_in": "r²SCAN", "starting_structure": "a calculated one from the Materials Project"}, "values": {"filled_shells": {"Cr 3d": {"electrons_per_atom": 5.4, "centre_eV": -1.85, "lower_mark_eV": -4.0, "upper_mark_eV": -0.5}, "Al 3p": {"electrons_per_atom": 2.2, "centre_eV": -3.79, "lower_mark_eV": -8.0, "upper_mark_eV": -0.8}}, "states_at_the_fermi_level_per_eV_per_atom": 0.39, "mean_states_per_eV_per_atom_in_ranges_from_the_fermi_level": {"−1.5 to 0 eV": 0.51, "−0.3 to 0 eV": 0.45, "0 to 0.3 eV": 0.33, "0 to 1.5 eV": 0.39}, "shares_at_the_fermi_level_percent": {"Al 3p": 42, "Cr 3d": 35, "Ca 3d": 5, "the rest": 18}, "states_at_the_fermi_level_per_eV_per_atom_of_its_element": {"Ca 3d": 0.24, "Cr 3d": 0.89, "Al 3p": 0.21}}, "ground_state": {"method": "r²SCAN", "program": "our DFT code", "energy_above_hull_meV_per_atom": 16, "magnetic_order": "antiferromagnetic"}, "notes_on_the_results": {"notes": ["Within 1.5 eV of the Fermi level the density of states, per eV and atom and averaged over about 0.1 eV, is highest (0.67) at −1.10 eV. Within 1.5 eV of the Fermi level it is lowest (0.30) at +0.30 eV.", "The remaining notes are on the crystal's structure and ground state.", "Against the structure on which the magnetic orders were first compared, the lowest one's relaxation shifts atoms by up to 0.06 Å."]}, "run_times": {"this_property": ["Our DFT code, r²SCAN single point with density of states, 2 runs (52 atoms, 63 k-points, 325-point k-mesh for the density of states, spin-polarised): 4.1 to 4.5 min each on 16 vCPUs (AMD EPYC).", "Of these, the runs added for the analysis of the shells (methods run: r²SCAN) used 66 vCPU-minutes.", "Of these, the runs added for the analysis of the Fermi level (methods run: r²SCAN) used 72 vCPU-minutes.", "A calculation may also rest on runs that weren't added for it."]}}